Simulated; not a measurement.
{"material": "amorphous SiO₂/largely crystalline HfO₂ with an oxide layer of Nd, at 3.6×10¹⁴ cations/cm²", "family": "thinner and thicker dipole layers between amorphous silica and largely crystalline hafnia", "design": {"dopant": "Nd", "codopant": null, "share": 50, "cations": 4}, "added_cations_1e14_per_cm2": {"Nd": 3.63}, "method": "Learned potentials made this structure. NEP89 quenched the two films, and PET-MAD relaxed them, and then, with every mass set to 25 u, melted the middle of the stack at 5000 K, held it at 3200 K for 4.5 ps, cooled it to 1400 K in 9 ps and then to 100 K, and relaxed it. r²SCAN in our DFT code at 500 eV (PAW, Γ point, dipole correction) then relaxed it for up to 12 steps, towards 0.12 eV/Å. Atoms tagged 0 stayed where the potentials put them, and those tagged 2 moved as one body. The undoped stacks' and crystalline oxides' values were calculated beforehand in our DFT code, with the same PAW files. A threshold shift is the vacuum step of a blank, which is the same stack with a layer of HfO₂, less this stack's. The learned potential is poor for open 4f shells, so it melted La in place of Nd, and only the DFT relaxation tells the two apart. There Nd is trivalent, with its 4f electrons held in the core, so their levels are left out of the gap. The blank's layer has as many cations as this one. What HSE06 adds to the blank is taken from a blank with eight. No cell was tested for whether bonds still join the silica to the hafnia.", "check_against_measurements": "At this dose the method failed its check. With La, Al and Y, mean shifts from the blank were 0.165 V off, where predicting no shift gives 0.166, though the three came out in the measured order. From the stack with no layer, which wasn't the check's zero, they were 0.05 V off. The measured values were interpolated or scaled from other doses, and the other elements and quantities are unchecked at this one. No measured shift was compared for Nd.", "limits": "There is no silicon channel, gate metal or fixed charge, and the layer was put at the interface by hand. The potentials have no explicit long-range electrostatics. PET-MAD's energies favour large dipoles more than r²SCAN's do, so it probably exaggerates differences between layers. The slab's free faces can set its gap. The melt's height is fixed by an assumed volume for each oxide, which the added thickness mostly repeats.", "note": "This is one small glass. Its step scatters from glass to glass by 0.6 to 1.2 V, depending on the layer, so only the mean of many is a prediction. A state's shares are as our DFT code divides it among the atoms, and another division would give other shares.", "caution": "Some of these results are doubtful; see the notes after them.", "zero_of_the_shifts": "The blank only adds HfO₂ to HfO₂, which should shift nothing, yet its vacuum step lies 0.21 ± 0.05 V from that of the stack with no layer, for an unknown cause. So the zero of these shifts is unsure by about that much, and those from the blank were mostly more negative than the measured ones.", "threshold_shift_of_all_cells_V": {"mean": -0.3, "standard_error": 0.073, "cells": 127, "mean_from_the_stack_with_no_layer": -0.086}, "r2SCAN": {"vacuum_step_hafnia_less_silica_eV": -1.169, "slab_gap_eV": 4.311, "highest_filled_state_shares": {"O": 0.94, "Si": 0.03, "Hf": 0.0, "Nd": 0.03}, "lowest_empty_state_shares": {"O": 0.4, "Si": 0.0, "Hf": 0.59, "Nd": 0.01}, "threshold_shift_V": -0.219, "largest_force_left_eV_per_angstrom": 0.621, "dopants": {"Nd": {"effective_coordination_number": 4.41, "oxygen_bond_angstrom": 2.32, "share_of_its_oxygens_on_Si": 0.67, "share_of_its_oxygens_on_Hf": 0.47}}, "Si_O_Si_bridges": 40, "oxygens_on_one_Si": 16, "O_O_bonds": 0}, "structure_from_the_learned_potentials": {"cell_angstrom": [10.5, 10.5, 28.0], "elements": "O O Si O Si O O O O O Si Si O O O O O O O Si O O Si O O O O O Si O O O O Si O Si O Si O O Si O O O Si O O O Si O Si Si Si Si Si O O O O O O O O O Si Si Si Si O Si O Si O O O Hf O O O O O O O Hf Hf O O O O O Hf Hf O O O O O O Hf Hf O O Hf O Hf O O Hf Hf O Hf Hf O O Hf O Hf O O Hf O O O O O O Hf O Hf O O Hf O O O Hf O Hf Hf O O Hf Hf O O Nd O O O Nd Nd O O Nd", "tags": "1110110010000111110001001100101010111010100110110100000000110000011111112122121211122221112122111121111112211221122212222121222211221112112221121111111111", "positions_angstrom": [[9.193, 6.919, 13.856], [10.111, 3.894, 9.016], [1.332, 0.73, 9.291], [2.556, 7.418, 8.682], [7.655, 3.81, 11.212], [7.401, 8.882, 14.445], [2.048, 0.667, 7.854], [3.734, 3.728, 5.921], [1.436, 9.648, 9.775], [0.396, 8.59, 7.637], [4.088, 7.032, 8.331], [5.14, 9.681, 6.802], [4.251, 5.845, 7.244], [2.127, 3.319, 15.015], [2.564, 1.09, 13.396], [5.504, 3.597, 14.288], [0.441, 7.35, 10.104], [0.14, 5.67, 11.918], [7.866, 5.01, 7.532], [4.957, 4.532, 6.605], [5.914, 10.472, 8.004], [8.14, 10.14, 9.757], [1.022, 4.642, 8.495], [4.654, 8.32, 7.541], [8.712, 2.627, 10.796], [5.082, 7.381, 12.121], [7.579, 8.41, 7.833], [7.849, 2.363, 8.271], [8.231, 2.542, 15.21], [9.134, 9.117, 5.76], [3.312, 9.109, 12.807], [1.551, 3.405, 7.583], [7.169, 4.461, 9.831], [1.189, 8.236, 8.985], [7.426, 7.244, 11.008], [1.262, 6.221, 10.958], [3.834, 1.361, 15.67], [7.139, 3.821, 8.351], [2.502, 6.754, 11.864], [9.204, 5.132, 5.389], [9.488, 5.533, 13.037], [6.347, 9.361, 5.727], [3.873, 10.435, 6.129], [1.784, 5.141, 9.826], [2.438, 1.764, 14.86], [7.524, 7.031, 5.646], [5.852, 9.023, 10.055], [2.231, 1.533, 10.337], [2.306, 0.413, 6.271], [6.251, 3.17, 11.765], [7.704, 5.474, 5.983], [7.001, 9.549, 8.827], [0.225, 5.644, 5.776], [2.143, 3.384, 6.041], [7.676, 8.526, 6.207], [5.615, 3.677, 7.822], [6.231, 4.824, 5.577], [2.024, 1.841, 5.538], [4.967, 6.635, 9.626], [10.307, 1.259, 9.111], [0.423, 7.21, 5.32], [0.58, 5.734, 7.37], [1.295, 9.807, 5.605], [1.266, 4.502, 5.212], [0.193, 8.676, 6.045], [3.624, 7.5, 12.8], [5.894, 7.485, 10.686], [9.283, 2.494, 9.262], [8.218, 4.869, 12.282], [6.131, 4.593, 15.424], [5.558, 1.101, 13.149], [6.24, 2.559, 13.254], [9.144, 6.7, 20.953], [0.829, 3.356, 17.65], [7.395, 9.452, 22.727], [5.647, 8.163, 22.347], [4.086, 10.497, 19.141], [2.149, 4.18, 20.764], [6.654, 6.009, 14.898], [3.899, 1.77, 22.786], [9.756, 2.567, 15.72], [2.135, 5.623, 16.795], [5.143, 4.934, 16.67], [9.151, 2.921, 22.352], [0.396, 0.336, 21.253], [5.653, 4.171, 20.767], [0.4, 1.77, 22.78], [8.912, 2.478, 18.254], [3.577, 3.19, 18.421], [5.975, 2.428, 18.19], [9.145, 8.164, 22.346], [0.252, 1.388, 17.356], [3.892, 9.454, 22.721], [7.396, 7.012, 22.774], [10.358, 9.532, 12.72], [2.177, 0.76, 17.773], [0.519, 8.176, 18.466], [9.247, 0.016, 17.143], [7.396, 5.58, 21.247], [5.487, 4.331, 18.603], [7.373, 10.222, 19.109], [3.946, 5.544, 19.142], [7.489, 1.16, 17.702], [0.358, 5.387, 19.197], [2.101, 9.335, 18.55], [3.894, 7.014, 22.773], [3.896, 4.209, 22.719], [2.163, 4.65, 18.598], [0.574, 4.364, 15.773], [0.392, 9.455, 22.718], [3.895, 5.583, 21.247], [9.308, 9.099, 18.61], [7.343, 5.175, 18.992], [7.401, 1.768, 22.788], [3.897, 0.336, 21.259], [0.398, 4.21, 22.715], [3.569, 7.153, 16.468], [5.65, 9.422, 20.769], [2.147, 6.702, 20.949], [5.651, 2.918, 22.354], [2.149, 1.45, 20.965], [7.845, 2.514, 13.637], [5.646, 6.696, 20.957], [7.382, 1.227, 15.698], [2.144, 9.426, 20.763], [9.149, 4.175, 20.764], [2.15, 2.922, 22.349], [5.65, 1.447, 20.972], [4.074, 1.445, 17.67], [10.133, 4.535, 14.094], [9.147, 1.45, 20.968], [7.398, 0.333, 21.26], [9.548, 5.379, 16.736], [0.278, 0.19, 19.142], [5.412, 8.042, 16.651], [2.146, 8.166, 22.343], [3.716, 8.044, 18.538], [5.48, 9.037, 18.528], [0.396, 5.585, 21.242], [7.401, 4.208, 22.722], [9.141, 9.425, 20.767], [9.191, 4.486, 18.459], [7.963, 7.331, 15.473], [0.397, 7.014, 22.769], [8.158, 7.976, 17.402], [1.322, 9.449, 14.186], [1.176, 0.899, 15.518], [3.549, 7.106, 14.387], [5.649, 0.053, 17.204], [5.53, 9.98, 14.939], [3.768, 0.529, 11.534], [2.418, 8.733, 16.444], [7.441, 3.77, 15.984], [8.449, 9.131, 11.846]]}, "structure_after_r2SCAN": {"cell_angstrom": [10.5, 10.5, 28.0], "elements": "O O Si O Si O O O O O Si Si O O O O O O O Si O O Si O O O O O Si O O O O Si O Si O Si O O Si O O O Si O O O Si O Si Si Si Si Si O O O O O O O O O Si Si Si Si O Si O Si O O O Hf O O O O O O O Hf Hf O O O O O Hf Hf O O O O O O Hf Hf O O Hf O Hf O O Hf Hf O Hf Hf O O Hf O Hf O O Hf O O O O O O Hf O Hf O O Hf O O O Hf O Hf Hf O O Hf Hf O O Nd O O O Nd Nd O O Nd", "tags": "1110110010000111110001001100101010111010100110110100000000110000011111112122121211122221112122111121111112211221122212222121222211221112112221121111111111", "positions_angstrom": [[9.012, 6.34, 14.205], [10.106, 3.863, 8.981], [1.369, 0.738, 9.3], [2.556, 7.418, 8.682], [7.6, 3.603, 11.193], [7.102, 8.305, 14.087], [2.048, 0.667, 7.854], [3.734, 3.728, 5.921], [1.534, 9.626, 9.79], [0.396, 8.59, 7.637], [4.088, 7.032, 8.331], [5.14, 9.681, 6.802], [4.251, 5.845, 7.244], [1.974, 2.448, 14.809], [2.358, 0.27, 13.2], [5.324, 2.834, 14.09], [0.374, 7.327, 10.02], [-0.089, 5.767, 11.939], [7.866, 5.01, 7.532], [4.957, 4.532, 6.605], [5.914, 10.472, 8.004], [8.073, 10.127, 9.826], [1.022, 4.642, 8.495], [4.654, 8.32, 7.541], [8.751, 2.533, 10.763], [5.083, 6.893, 11.986], [7.579, 8.41, 7.833], [7.849, 2.363, 8.271], [8.062, 1.76, 14.976], [9.134, 9.117, 5.76], [3.552, 8.55, 13.108], [1.551, 3.405, 7.583], [7.168, 4.394, 9.862], [1.189, 8.236, 8.985], [7.459, 7.135, 10.947], [1.073, 6.188, 10.95], [3.621, 0.488, 15.513], [7.139, 3.821, 8.351], [2.348, 6.728, 11.809], [9.204, 5.132, 5.389], [9.41, 5.205, 13.106], [6.347, 9.361, 5.727], [3.873, 10.435, 6.129], [1.697, 5.112, 9.873], [2.246, 0.906, 14.671], [7.524, 7.031, 5.646], [5.804, 8.9, 10.072], [2.327, 1.454, 10.347], [2.306, 0.413, 6.271], [6.216, 2.813, 11.591], [7.704, 5.474, 5.983], [7.001, 9.549, 8.827], [0.225, 5.644, 5.776], [2.143, 3.384, 6.041], [7.676, 8.526, 6.207], [5.615, 3.677, 7.822], [6.231, 4.824, 5.577], [2.024, 1.841, 5.538], [5.02, 6.527, 9.527], [10.338, 1.222, 9.11], [0.423, 7.21, 5.32], [0.58, 5.734, 7.37], [1.295, 9.807, 5.605], [1.266, 4.502, 5.212], [0.193, 8.676, 6.045], [3.675, 6.955, 12.746], [5.924, 7.313, 10.629], [9.297, 2.458, 9.23], [8.113, 4.551, 12.381], [5.981, 3.818, 15.218], [5.416, 0.532, 12.735], [6.114, 1.978, 12.95], [8.999, 5.568, 20.732], [0.727, 2.299, 17.438], [7.249, 8.321, 22.506], [5.502, 7.032, 22.126], [3.975, 9.393, 18.904], [2.003, 3.049, 20.542], [6.466, 5.21, 14.617], [3.753, 0.638, 22.565], [9.607, 1.761, 15.399], [2.02, 4.646, 16.604], [5.006, 4.146, 16.49], [9.005, 1.79, 22.13], [0.251, -0.795, 21.032], [5.507, 3.04, 20.546], [0.255, 0.639, 22.559], [8.797, 1.432, 17.979], [3.456, 2.158, 18.196], [5.84, 1.439, 17.92], [9.0, 7.033, 22.124], [0.108, 0.38, 17.139], [3.746, 8.323, 22.5], [7.25, 5.881, 22.553], [10.265, 8.841, 12.588], [2.021, -0.336, 17.568], [0.318, 7.166, 18.207], [9.074, -1.014, 16.87], [7.251, 4.45, 21.026], [5.345, 3.316, 18.383], [7.225, 9.314, 18.913], [3.796, 4.485, 18.95], [7.345, 0.18, 17.426], [0.234, 4.318, 18.999], [2.003, 8.232, 18.269], [3.748, 5.883, 22.552], [3.751, 3.078, 22.498], [2.025, 3.609, 18.372], [0.407, 3.511, 15.57], [0.247, 8.324, 22.497], [3.749, 4.452, 21.026], [9.15, 8.135, 18.425], [7.2, 4.113, 18.806], [7.255, 0.636, 22.567], [3.752, -0.795, 21.038], [0.253, 3.079, 22.494], [3.464, 6.146, 16.175], [5.505, 8.291, 20.548], [2.002, 5.571, 20.728], [5.505, 1.787, 22.133], [2.004, 0.319, 20.744], [7.695, 1.804, 13.393], [5.501, 5.565, 20.736], [7.236, 0.422, 15.421], [1.998, 8.295, 20.542], [9.003, 3.044, 20.543], [2.004, 1.79, 22.128], [5.504, 0.316, 20.751], [3.926, 0.389, 17.527], [10.3, 4.077, 13.832], [9.002, 0.319, 20.746], [7.253, -0.798, 21.039], [9.446, 4.354, 16.645], [0.086, -0.851, 18.91], [5.302, 7.186, 16.111], [2.0, 7.035, 22.122], [3.72, 6.992, 18.137], [5.534, 7.985, 18.122], [0.25, 4.454, 21.02], [7.256, 3.077, 22.501], [8.995, 8.294, 20.546], [9.058, 3.426, 18.286], [7.361, 6.804, 15.318], [0.252, 5.883, 22.548], [7.527, 7.201, 17.422], [1.281, 8.587, 14.016], [1.01, -0.007, 15.309], [3.464, 6.146, 14.13], [5.53, -0.91, 16.908], [5.277, 9.456, 14.576], [3.574, -0.074, 11.36], [2.199, 7.674, 16.203], [7.274, 2.972, 15.769], [8.27, 9.015, 11.893]]}, "notes_on_the_results": {"known_limit": "Where our DFT code holds a lanthanide's 4f shell in the core, it uses pslibrary's PAW files with an added f projector. That projector was set by agreement with VASP, so a repeat in VASP isn't wholly independent. "}, "run_times": ["melt and quench of 2 cells with the learned potential PET-MAD, 64 runs (154 atoms): 2,499 to 5,071 s each on 4 vCPUs (AMD EPYC, Intel Xeon).", "r²SCAN relaxation in our DFT code, 127 runs (154 atoms): 107 to 627 s each on 16 vCPUs (AMD EPYC, Intel Xeon).", "HSE06 single point in our DFT code, 4 runs (154 atoms): 523 to 857 s each on 16 vCPUs (AMD EPYC, Intel Xeon)."]}